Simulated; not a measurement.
{"formula": "Ba2OF2", "space_group": "P4_2/mcm", "property": "relaxed structure and formation energy", "method": {"name": "r²SCAN", "program": "dft", "known_error": "On oxides and halides in our tests, it missed measured formation enthalpies by 0.07 eV per atom and volumes by 1% on average. Its competing phases and elements may have used any of our builds. Put on one zero, their energies agreed within 0.13 meV per atom in nine of ten, but about one magnetic run in fifty ended in another state."}, "notes": ["The hull is built from a list of measured and predicted phases of these elements, in the same method. Most of those were relaxed by a learned potential and then loosely by DFT, which in a few left the potential's cell as it was.", "The formation energy is relative to bcc Ba, O₂ molecules and F₂ molecules.", "The gap in r²SCAN is typically 20 to 30% too narrow, by our tests."], "values": {"formation_energy_eV_per_atom": -3.514, "energy_above_hull_meV_per_atom": 100, "cohesive_energy_eV_per_atom": 5.25, "band_gap_eV": 2.74, "gap_is_direct": false, "least_direct_gap_eV": 2.84, "density_g_per_cm3": 4.38, "volume_Å3_per_atom": 24.93, "magnetic_order": "none", "dimensions_of_bonding": 3, "is_polar": false, "nearest_neighbours_Å": {"Ba–O": 2.46, "Ba–F": 2.75}, "neighbours": {"Ba": "2 O at 2.46 Å (80° apart) and 4 F at 2.75 Å", "O": "4 Ba at 2.46 Å", "F": "4 Ba at 2.75 Å"}, "shortest_distances_of_other_pairs_Å": {"Ba–Ba": 3.78}, "lowest_mixture_of_other_formulas": [{"formula": "BaF2", "space_group": "Fm-3m", "share_of_atoms": 0.6, "formation_energy_eV_per_atom": -4.183, "structure_is_from": "the Materials Project"}, {"formula": "BaO", "space_group": "Fm-3m", "share_of_atoms": 0.4, "formation_energy_eV_per_atom": -2.759, "structure_is_from": "the Materials Project"}], "energy_above_that_mixture_meV_per_atom": 100}, "structure": {"cell": {"a": 6.295, "c": 6.29}, "sites": [["Ba", "4i", 0.2121, 0.2121, 0], ["O", "2b", 0, 0, 0.25], ["F", "4e", 0, 0.5, 0.25]], "relaxed_in": "r²SCAN", "before_relaxation": {"source": "a calculated one from the Open Quantum Materials Database", "space_group": "C2/m", "cell": {"a": 8.854, "b": 8.774, "c": 6.127, "beta": 95.25}, "sites": [["Ba", "4g", 0, 0.2193, 0], ["Ba", "4i", 0.2187, 0, 0.5216], ["O", "4i", 0.0012, 0, 0.7499], ["F", "8j", 0.2298, 0.2696, 0.7484]]}}, "notes_on_the_results": {"notes": ["DFT reaches this structure both by itself and after a learned potential has taken the relaxation's first steps. No distortion of lower symmetry was looked for, except any that an order of spins or orbitals brings, so the crystal may be unstable against one.", "The crystal's relaxation began in space group C2/m with 10 atoms in the primitive cell, and ended within 0.03 Å of the higher symmetry of space group P4_2/mcm.", "Through its 2 O and 4 F, Ba shares edges with 7 Ba, and corners with 4 Ba (Ba–F–Ba 122°).", "Another structure of this formula, one from Alexandria in space group Ibam, lies 25 meV per atom below the crystal. That structure has a formation energy of −3.539 eV per atom and 23.7 Å³ per atom, and is listed with 10 atoms in its primitive cell. On its own mesh of k-points, that structure's gap is 3.3 eV in r²SCAN.", "No moments survive from a start with parallel spins.", "The band gap is indirect, from Z to Γ. The least direct gap lies at Γ."]}, "run_times": {"relaxation_and_ground_state": ["The learned potential PET-MAD, first guess at the structure, which DFT may not use (10 atoms): 15 s on 4 vCPUs (Intel Xeon).", "r²SCAN single point, 2 runs (10 atoms, spin-polarised): 24 s (36 k-points) and 25 s (48 k-points) on 4 vCPUs (Intel Xeon).", "r²SCAN relaxation, 4 runs (10 atoms): from 16 s (30 k-points, 2 steps) to 25 s (36 k-points, 4 steps) on 4 vCPUs (Intel Xeon), summing to 89 s.", "r²SCAN relaxation (10 atoms, 144 k-points, 2 steps): 8 s on 16 vCPUs (Intel Xeon).", "r²SCAN single point with band energies (10 atoms, 36 k-points, bands at 89 k-points): 5 s on 16 vCPUs (Intel Xeon).", "r²SCAN single point with band energies (10 atoms, 36 k-points, bands at 10 k-points): 16 s on 4 vCPUs (Intel Xeon).", "Together these used 15 vCPU-minutes."]}}